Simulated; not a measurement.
{"formula": "Sc5Bi4", "space_group": "I4/m", "property": "magnetic moments under pressure", "method": {"name": "r²SCAN+rVV10, from cells of slightly less and more volume with the shape and atoms relaxed, at 0 K", "program": "dft", "known_error": "In our tests of r²SCAN on three strongly magnetic metals, the net moment's fall with pressure was within 12% of the measured one in two of them, but three times too small in YFe₂, and in 29 crystals whose d ln m/d ln V was 1 or more, another meta-GGA found no magnetic order in half, and typically differed by a factor of two in the rest."}, "notes": ["The values leave out spin–orbit coupling."], "caution": "The crystal's structure or ground state is in some doubt; see the notes after the results.", "structure": {"cell": {"a": 11.248, "c": 4.193}, "sites": [["Sc", "2a", 0, 0, 0], ["Sc", "8h", 0.2994, 0.3902, 0], ["Bi", "8h", 0.0726, 0.2601, 0]], "relaxed_in": "r²SCAN+rVV10", "starting_structure": "a calculated one from the Alexandria database"}, "values": {"log_moment_slope_with_log_volume": 0.59, "hydrostatic_bulk_modulus_GPa": 42.2}, "ground_state": {"method": "r²SCAN+rVV10", "program": "dft", "energy_above_hull_meV_per_atom": 112, "magnetic_order": "ferromagnetic", "kind_of_order_is_decided_in_this_method": false}, "notes_on_the_results": {"notes": ["With 2% less and more volume (steps of 0.02 in ln V), and the shape and atoms relaxed, in the same magnetic order, the pressure changes by +0.87 and −0.82 GPa, which is a bulk modulus of 42.2 GPa. Each 1% of volume changes a by 0.38% and c by 0.25%.", "The integral of the spin density's size, which is 0.07 μB per atom, changes by −1.02% when squeezed and by +1.32% when stretched, so d ln m/d ln V is 0.59. The net moment changes by −0.006 and +0.008 μB per formula unit.", "The remaining notes are on the crystal's structure and ground state.", "The magnetic order is undecided, since the lowest states are too close to rank with confidence. DFT often gives a metal weak moments that the real one lacks, so this one's may not be real."]}, "run_times": {"this_property": ["r²SCAN+rVV10 relaxation in a fixed cell, 5 runs (9 atoms, 375 k-points, spin-polarised): from 21 s (4 steps) to 82 s (5 steps) on 16 vCPUs, summing to 3.3 min."]}}